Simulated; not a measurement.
{"formula": "Sc2W3O12", "space_group": "Pbcn", "property": "point defect", "of": {"defect": "W on Sc's site"}, "method": {"name": "HSE06 supercell at one k-point, with the atoms held where r²SCAN left them after a search in PBEsol, and corrected for its size", "program": "VASP 6.6.1, with our DFT code for the band gap and the permittivities, and pydefect 0.10.1 for the correction", "known_error": "This sort of defect wasn't checked systematically, but donors' levels deeper than 0.1 eV were 0.3 eV from measured ones on average, and anion vacancies' 0.5 eV."}, "notes": ["Charges from +3 to −3 were calculated, in a supercell of 68 atoms whose images lie 9.6 Å apart. There, at one mean-value k-point, away from Γ, VASP relaxed 27 defect structures with PBEsol, and then, with r²SCAN, the best at each charge that the defect held. A relaxation stops, often at its first step in the second functional, once it is predicted to gain under 4 meV more in the first or 8 meV in the second, and that gain is counted. One that runs out of steps may have up to 50 meV left. The size correction (after Kumagai and Oba) uses a static permittivity of 7.2 to 7.7 by axis.", "VASP then ran HSE06 on seven of the defect's structures and on the perfect cell, with the atoms held. Those are the states that were stable in r²SCAN or might become so, with any other spin that lay lowest in PBEsol but that neither of the two could hold, and the hybrid hasn't tested any other charge. The valence-band top is the perfect cell's highest level, moved by r²SCAN's step from its k-point to the true top, and the gap of 5.7 eV is HSE06's by our DFT code. These values leave out spin–orbit coupling, which hardly changes the ground state's gap.", "Where W has a partly filled d or f shell, its levels are less sure, since its structures and spins come from semilocal functionals, and a hybrid too can misplace such a shell.", "Each charge's spin was chosen at a k-point that splits degenerate levels, and in PBEsol unless another came close there, so a higher one may be the true one. Only the nearest neighbours are listed, so longer bonds may be left out.", "In such a compound of W, HSE06's gap may be too wide as well as too narrow, and the levels' depths err with it.", "The remaining notes are on the crystal's structure and ground state.", "In a wide-gap oxide of Ti, V, Nb, Ta, Mo or W, the gap in r²SCAN is typically 0 to 15% below the measured edge of absorption, by our tests."], "caution": "Some of these results are doubtful; see the notes after them.", "values": {"host_band_gap_eV": 5.75, "stable_charges": null, "transition_levels": [{"charges": "+3/+2", "above_valence_band_eV": 1.86, "below_conduction_band_eV": 3.89}, {"charges": "+2/+1", "above_valence_band_eV": 2.83, "below_conduction_band_eV": 2.92}, {"charges": "+1/0", "above_valence_band_eV": 3.76, "below_conduction_band_eV": 1.98}, {"charges": "0/-1", "above_valence_band_eV": null, "below_conduction_band_eV": null}]}, "structure": {"cell": {"a": 13.365, "b": 9.621, "c": 9.718}, "sites": [["Sc", "8d", 0.119, 0.2493, 0.0342], ["W", "4c", 0, 0.9755, 0.25], ["W", "8d", 0.1444, 0.3959, 0.3809], ["O", "8d", 0.0275, 0.3216, 0.4247], ["O", "8d", 0.0604, 0.1301, 0.8742], ["O", "8d", 0.0904, 0.0828, 0.1689], ["O", "8d", 0.1397, 0.4219, 0.9081], ["O", "8d", 0.1692, 0.3634, 0.2044], ["O", "8d", 0.2392, 0.3212, 0.4853]], "relaxed_in": "r²SCAN", "starting_structure": "a measured one from the Crystallography Open Database"}, "ground_state": {"method": "r²SCAN", "program": "our DFT code", "energy_above_hull_meV_per_atom": 0, "magnetic_order": "none"}, "notes_on_the_results": {"notes": ["The study in r²SCAN has these doubts. At a charge of −1, but for the move of the conduction-band bottom to HSE06's, electrons are bound hardly more deeply than in the perfect crystal, if at all, and may lie on the host. So that charge isn't counted. Whether a charge more negative than 0 is stable isn't known, since that turns on an energy that this method can't give. The hybrid ran only on its structures, so a level beside a charge of −1 isn't settled here either.", "As the Fermi level rises through the gap, the defect's charge seems to go from +3 to +2, then +1, then 0, then −1. (+3/+2) lies 1.86 eV above the valence-band top and 3.89 eV below the conduction-band bottom. (+2/+1) lies 2.83 eV above the valence-band top and 2.92 eV below the conduction-band bottom. (+1/0) lies 3.76 eV above the valence-band top and 1.98 eV below the conduction-band bottom. (0/−1) isn't settled, and came out 5.67 eV above the valence-band top and 0.08 eV below the conduction-band bottom.", "Counting from the valence-band top, the study from r²SCAN's energies, in the same gap, has (+3/+2) at 2.06 eV; (+2/+1) at 2.92 eV; (+1/0) at 3.73 eV; (0/−1) at 5.32 eV; (−1/−2) at 5.71 eV. Not all of that study's levels are settled.", "At a charge of +3, it has 6 O at 1.86 to 1.95 Å, where Sc had 6 O at 2.07 to 2.12 Å. At a charge of +2, with one unpaired electron and 79% of the atoms' spin on one W, it has 6 O at 1.89 to 1.97 Å, where Sc had 6 O at 2.07 to 2.12 Å. At a charge of +1, with two unpaired electrons and 77% of the atoms' spin on one W, it has 6 O at 1.97 to 2.01 Å, where Sc had 6 O at 2.07 to 2.12 Å. At a charge of 0, with three unpaired electrons and 70% of the atoms' spin on one W, it has 6 O at 2.02 Å, where Sc had 6 O at 2.07 to 2.12 Å. At a charge of −1, with two unpaired electrons and 71% of the atoms' spin on one W, it has 6 O at 2.02 Å, where Sc had 6 O at 2.07 to 2.12 Å."]}, "run_times": {"this_property": ["Our DFT code, r²SCAN single point (68 atoms, 8 k-points): 11 s on 16 vCPUs (AMD EPYC).", "Our DFT code, HSE06 single point with band energies (68 atoms, 4 k-points, bands at 3 k-points): 7.9 min on 32 vCPUs (Intel Xeon).", "Our DFT code, r²SCAN single point with band energies (68 atoms, 3×3×3 k-mesh, bands at 4 k-points): 22 s on 16 vCPUs (AMD EPYC).", "Our DFT code, r²SCAN DFPT Γ-point phonons, permittivity and Born charges with their ground state (68 atoms, 8 k-points, further k-points of its own for the field's response): 5.4 min on 16 vCPUs (AMD EPYC).", "pydefect, finite-size charge corrections, 36 runs: 1 to 4 s each on 4 vCPUs, summing to 82 s.", "Its runs, timed or not, include those on the perfect crystal, and the semilocal search for the defect's structures."]}}